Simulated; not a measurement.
{"formula": "MnCu6Au2", "space_group": "C2/m", "property": "Bader charges", "method": {"name": "r²SCAN, with Bader's analysis of the density", "program": "our DFT code", "known_error": "In our tests on over 100 crystals, our DFT code's and VASP's mean charges of an element differed by 0.01 e in the median, and by about 0.3 e at most, in perchlorates, where our DFT code's match a calculation with all the electrons."}, "notes": ["Sites are numbered by element in the order of the structure's list, and are given only where an element's atoms differ by 0.05 e or more.", "A Bader charge is not an oxidation state: in a salt it's usually smaller, and in an alloy it also counts how the atoms share the space.", "Our own script averages the atoms' charges, and gives any maximum of the density on a bond between two like atoms of a non-metal or metalloid to those atoms.", "Electrons between the atoms, as in an electride, count as an atom's unless the density has a maximum there.", "The values leave out spin–orbit coupling.", "The remaining notes are on the crystal's structure and ground state.", "r²SCAN can give a metal moments that are too large, or that the real one lacks, and can choose the wrong order."], "values": {"mean_charges_e": {"Mn": 0.9, "Cu": 0.08, "Au": -0.68}, "charges_of_unlike_sites_e": {"Cu1": 0.0, "Cu2": 0.11, "Cu3": 0.12}, "mean_basin_volumes_Å3": {"Mn": 10.7, "Cu": 11.8, "Au": 18.8}}, "structure": {"cell": {"a": 11.308, "b": 3.687, "c": 6.034, "beta": 108.3}, "sites": [["Mn", "2b", 0, 0.5, 0], ["Cu", "4i", 0.1737, 0, 0.9991], ["Cu", "4i", 0.2731, 0, 0.6739], ["Cu", "4i", 0.3795, 0, 0.3208], ["Au", "4i", 0.0593, 0, 0.3318]], "relaxed_in": "r²SCAN", "starting_structure": "a calculated one from the Alexandria database"}, "ground_state": {"method": "r²SCAN", "program": "our DFT code", "energy_above_hull_meV_per_atom": 40, "magnetic_order": "antiferromagnetic"}, "run_times": {"this_property": ["Our DFT code, r²SCAN single point with Bader charges (18 atoms, 392 k-points, spin-polarised): 6.0 min on 16 vCPUs (Intel Xeon)."]}}